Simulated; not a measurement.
{"material": "amorphous Ge₂₂Sb₁₃S₄₄Se₂₁", "family": "selector and phase-change alloys", "design": {"base": "S", "second": "Ge", "second_percent": 22, "third": "Se", "third_percent": 21, "fourth": "Sb", "fourth_percent": 13}, "nominal_atomic_percent": {"Ge": 22.0, "S": 44.0, "Sb": 13.0, "Se": 21.0}, "method": "One cell of this glass, which learned potentials quenched from the melt and DFT then relaxed. One cell's values scatter about the glass's. The melts were cooled under a load, which was chosen to bring six trial glasses near their measured densities. So fast a quench leaves more disorder than a real glass has, and the composition may really crystallise or unmix. VASP then calculated the cells in r²SCAN+rVV10 at one k-point, without spin. A cell counts as relaxed if no force is over 0.15 eV/Å. A learned potential proposes how the ions follow a strain or a field, and directions in which it slides are pinned. That can leave one cell's modulus a fifth too high. The moduli are Voigt's averages, an upper bound. Neighbours are counted within 0.4 Å of the sum of their covalent radii but not across four-membered rings, and their means are over the atoms. The mean bond length averages each kind of bond's median. The formation energy is from the elements' crystals and molecules, whose runs had their own cutoff and k-meshes, with no correction. The electrons' responses are plain r²SCAN's. The spectrum is of independent electrons on a finer mesh, with the empty bands raised by HSE06's shift. Tauc's line is fitted where α is 100,000 to 400,000 per cm. The index is at 1550 nm, from that spectrum alone. The index leaves out the defects' absorption, below the Tauc gap or under 0.25 eV in r²SCAN. A nearly gapless cell's index can be a fifth from the others'.", "check_against_measurements": {"summary": "Against measurements on chalcogenide films and glasses, this method's mean error, and its root-mean-square error in a change, were: density 3% low and 4% (32 cases, and 1 with no value); Young's modulus 14% low and 20% (32 cases); index 7% high and 11% (18 cases); dielectric constant κ 4% high and 24% (8 cases, and 2 with no value); Tauc gap 22% low and 29% (27 cases). Over amorphous materials of all sorts, they were 1% high and 2% for 50 bond lengths, and 1% high and 13% for 53 coordination numbers. Between like materials the Tauc gap did no better than predicting no change. There were too few cases to judge dielectric constant κ. No formation energy or thermal conductivity was compared.", "properties": {"density": {"bar": "met", "least_change_taken_as_resolved": "10%"}, "Young's modulus": {"bar": "missed, with an error in a change of 20%, against a bar of 13% and 44% for predicting no change", "least_change_taken_as_resolved": "22%"}, "refractive index": {"bar": "missed, with an error in a change of 11%, against a bar of 3.5% and 22% for predicting no change", "least_change_taken_as_resolved": "13%"}, "mean bond length": {"bar": "missed, with an error in a change of 2.7% among films, against a bar of 2% and 22% for predicting no change", "least_change_taken_as_resolved": "4%"}, "mean coordination number": {"bar": "missed, with an error in a change of 13% (15% among films), against a bar of 10% and 69% for predicting no change", "least_change_taken_as_resolved": "17%"}}, "failed": {"Tauc gap, between like materials": "an error in a change of 29%, against a bar of 9% and 24% for predicting no change"}}, "atoms_in_the_cell": {"Ge": 22, "S": 44, "Sb": 14, "Se": 21}, "density_g_per_cm3": 3.611, "youngs_modulus_gpa": 18.073, "mean_coordination": 2.574, "mean_bond_length_angstrom": 2.358, "formation_energy_ev_per_atom": -0.241, "static_dielectric_constant": 9.605, "refractive_index": 2.341, "tauc_gap_ev": 2.253, "bulk_modulus_gpa": 13.458, "shear_modulus_gpa": 7.081, "electronic_dielectric_constant": 5.993, "hse06_gap_between_levels_at_gamma_ev": 1.064, "failures": [], "structure_from_the_learned_potential": {"cubic_cell_side_angstrom": 14.182, "positions_angstrom": {"Ge": [[2.553, 10.886, 11.86], [1.601, 6.386, 3.231], [12.728, 1.792, 7.578], [7.415, 13.587, 0.368], [0.989, 9.907, 3.55], [9.653, 1.766, 2.093], [12.658, 1.417, 13.962], [10.844, 10.853, 6.813], [7.332, 3.12, 13.729], [2.977, 12.678, 5.222], [8.213, 9.033, 5.443], [7.87, 10.088, 8.811], [7.492, 1.336, 8.21], [7.571, 9.058, 2.561], [8.993, 5.559, 11.347], [4.099, 0.228, 8.264], [4.152, 5.743, 8.9], [1.15, 3.91, 0.802], [5.438, 1.151, 5.138], [7.391, 6.451, 0.364], [14.049, 9.606, 11.738], [2.273, 0.157, 11.33]], "S": [[5.6, 7.096, 9.908], [9.331, 9.559, 10.42], [12.652, 6.161, 8.207], [2.142, 0.732, 9.187], [9.836, 5.368, 6.051], [7.315, 3.511, 7.968], [9.399, 6.2, 1.23], [9.455, 2.766, 0.096], [8.118, 7.403, 3.929], [2.26, 2.236, 1.747], [9.479, 0.844, 9.242], [6.014, 11.876, 0.696], [10.424, 8.938, 5.805], [11.122, 5.362, 11.934], [6.154, 4.624, 0.637], [2.853, 10.519, 4.619], [0.014, 5.106, 2.332], [4.108, 3.943, 10.177], [5.524, 2.891, 3.763], [8.953, 6.254, 9.262], [2.283, 6.985, 8.614], [1.118, 6.323, 5.405], [4.1, 1.862, 6.772], [13.644, 3.385, 13.53], [6.205, 10.911, 9.971], [10.87, 1.809, 6.308], [11.495, 0.98, 12.002], [12.04, 10.509, 12.195], [3.982, 9.202, 11.967], [0.006, 3.059, 6.467], [3.765, 12.753, 11.848], [13.483, 9.091, 4.756], [13.977, 7.387, 11.645], [12.248, 10.35, 8.489], [9.074, 9.911, 1.016], [3.63, 5.55, 2.913], [9.049, 3.178, 3.663], [12.365, 8.2, 1.552], [12.7, 2.823, 9.548], [11.789, 12.322, 5.439], [2.928, 1.831, 12.611], [1.843, 8.343, 2.202], [7.707, 3.67, 11.527], [13.064, 13.91, 8.354]], "Sb": [[10.563, 8.012, 14.157], [4.385, 9.2, 9.551], [7.285, 10.457, 13.317], [10.892, 11.471, 10.242], [3.074, 3.34, 3.85], [1.979, 3.789, 11.473], [13.96, 12.339, 6.695], [11.982, 10.16, 3.109], [0.146, 4.396, 8.584], [11.178, 3.764, 4.777], [11.874, 7.188, 10.305], [9.084, 1.101, 11.673], [9.726, 4.132, 8.156], [3.151, 7.372, 6.303]], "Se": [[8.429, 13.943, 2.458], [2.492, 5.264, 13.564], [7.686, 7.266, 12.37], [1.146, 10.573, 9.955], [8.886, 12.578, 12.917], [5.891, 8.194, 1.13], [14.052, 11.588, 2.384], [11.975, 1.32, 2.091], [1.04, 14.016, 5.165], [1.086, 10.386, 13.61], [5.94, 0.399, 9.739], [4.732, 5.342, 6.634], [6.005, 1.156, 13.736], [14.133, 13.755, 13.972], [8.847, 11.868, 7.557], [0.046, 13.652, 11.645], [7.473, 0.32, 6.025], [7.05, 8.372, 7.367], [4.488, 13.674, 3.712], [7.278, 10.793, 4.126], [4.013, 12.237, 7.331]]}}, "structure_relaxed_by_dft": {"cubic_cell_side_angstrom": 14.309, "positions_angstrom": {"Ge": [[2.493, 10.987, 11.914], [1.695, 6.433, 3.344], [12.9, 1.827, 7.544], [7.631, 13.762, 0.225], [0.939, 9.949, 3.593], [9.625, 1.904, 2.068], [12.733, 1.495, 14.082], [10.946, 10.947, 6.94], [7.35, 3.248, 13.731], [2.94, 12.78, 5.277], [8.418, 9.011, 5.511], [7.923, 10.102, 8.823], [7.573, 1.25, 8.378], [7.812, 8.999, 2.582], [9.023, 5.695, 11.468], [4.077, 0.215, 8.359], [4.162, 5.813, 9.065], [1.228, 3.939, 0.886], [5.468, 1.131, 5.264], [7.371, 6.548, 0.378], [14.089, 9.675, 11.795], [2.189, 0.172, 11.412]], "S": [[5.648, 7.157, 10.059], [9.474, 9.43, 10.274], [12.883, 6.205, 8.218], [2.114, 0.776, 9.267], [9.919, 5.351, 6.246], [7.367, 3.432, 8.053], [9.406, 6.26, 1.212], [9.469, 2.97, 0.093], [8.474, 7.383, 4.005], [2.434, 2.294, 1.764], [9.518, 0.697, 9.35], [6.295, 11.977, 0.357], [10.586, 8.932, 6.106], [11.22, 5.441, 11.94], [6.143, 4.691, 0.574], [2.825, 10.62, 4.621], [0.144, 5.065, 2.511], [4.052, 4.021, 10.348], [5.572, 2.876, 3.876], [9.031, 6.263, 9.31], [2.342, 7.115, 8.71], [1.172, 6.405, 5.516], [4.077, 1.846, 6.853], [13.837, 3.457, 13.787], [6.32, 10.925, 10.084], [10.992, 1.838, 6.363], [11.715, 1.672, 12.081], [12.08, 10.56, 12.275], [3.951, 9.325, 12.044], [0.041, 3.093, 6.406], [3.685, 12.879, 11.907], [13.599, 9.081, 4.821], [14.066, 7.455, 11.699], [12.384, 10.599, 8.627], [9.178, 9.961, 0.917], [3.74, 5.602, 3.084], [9.114, 3.258, 3.743], [12.443, 8.191, 1.54], [12.946, 2.869, 9.513], [11.847, 12.37, 5.484], [2.883, 1.836, 12.703], [1.872, 8.376, 2.27], [7.654, 3.881, 11.592], [13.195, 14.075, 8.337]], "Sb": [[10.595, 8.044, 14.248], [4.459, 9.275, 9.665], [7.581, 10.453, 13.265], [10.828, 11.5, 10.361], [3.136, 3.351, 3.925], [1.918, 3.839, 11.645], [14.028, 12.455, 6.711], [12.026, 10.037, 3.155], [0.254, 4.426, 8.516], [11.234, 3.818, 4.863], [11.989, 7.194, 10.295], [9.308, 1.181, 11.945], [9.752, 4.073, 8.334], [3.24, 7.402, 6.392]], "Se": [[8.227, 0.053, 2.451], [2.503, 5.306, 13.727], [7.807, 7.527, 12.554], [1.064, 10.683, 10.023], [9.613, 13.258, 13.287], [5.926, 8.099, 1.463], [14.049, 11.569, 2.418], [11.935, 1.331, 2.034], [0.986, 14.088, 5.126], [1.007, 10.484, 13.665], [5.907, 0.356, 9.838], [4.734, 5.326, 6.806], [6.225, 1.18, 13.554], [14.069, 13.835, 14.015], [8.907, 11.928, 7.636], [14.252, 13.82, 11.693], [7.454, 0.232, 6.178], [7.086, 8.418, 7.369], [4.51, 13.78, 3.826], [7.59, 10.779, 4.155], [3.881, 12.339, 7.431]]}}, "run_times": ["melt and quench on a learned NEP in LAMMPS, and an anneal on PET-MAD-S 1.6, 6 runs (95 to 101 atoms): 653 to 803 s each on 4 vCPUs (Intel Xeon).", "r²SCAN+rVV10 relaxation in VASP, 6 runs (95 to 101 atoms): 353 to 3,164 s each on 16 vCPUs (AMD EPYC, Intel Xeon).", "r²SCAN response to a field in VASP, 4 runs (95 to 101 atoms): 1,294 to 2,706 s each on 16 vCPUs (AMD EPYC, Intel Xeon).", "r²SCAN+rVV10 force constants in VASP, 3 runs (95 to 101 atoms): 569 to 963 s each on 16 vCPUs (AMD EPYC, Intel Xeon).", "r²SCAN+rVV10 elastic constants in VASP, 5 runs (95 to 101 atoms): 773 to 1,552 s each on 16 vCPUs (AMD EPYC, Intel Xeon).", "HSE06 levels in VASP, 4 runs (95 to 101 atoms): 130 to 666 s each on 16 vCPUs (AMD EPYC, Intel Xeon).", "r²SCAN optical spectrum in VASP, 4 runs (95 to 101 atoms): 372 to 780 s each on 16 vCPUs (AMD EPYC).", "r²SCAN+rVV10 force constants in VASP, with no result: 453 s on 16 vCPUs (Intel Xeon).", "r²SCAN+rVV10 elastic constants in VASP, with no result: 297 s on 16 vCPUs (Intel Xeon)."]}